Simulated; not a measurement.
{"title": "Diffusion of Cu through MoP, by P vacancies", "series": ["Cu in conducting borides, oxides and phosphides, on a non-metal's site", "Guests in MoP, on the P site"], "method": "Plane-wave PAW DFT in our DFT code, in a neutral periodic cell of the ideal crystal, of fixed size, at 0 K, with no zero-point energy or spin–orbit coupling. The learned potential PET-OMat-S 1.0 proposed starting structures, and gives none of the values. r²SCAN relaxed them with quicker settings: a 2×2×2 k-mesh, a smearing of 0.2 eV, coarser grids, larger cores for a host's late metals, and plane waves that fade out around 390 eV. r²SCAN's energies are single points at those structures, on a 5×5×5 mesh (interpolated from a coarser one) with that cutoff at 450 eV and a search for lower electronic and magnetic states, and are extrapolated from a smearing of 0.1 eV to none. PBEsol, RPBE and optB86b-vdW gave single points on the coarse mesh, with spin only where r²SCAN has moments and with those structures stretched to each one's own lattice, and take r²SCAN's correction for the mesh.", "search": "The potential found 19 forms and tried 94 paths between them. r²SCAN then made 17 relaxations, screened the saddles that could matter by single points, and made 7 climbing-image elastic bands, from bent starts. No saddle's vibrations were calculated. The search allows one vacancy, within 5.8 Å of the guest, and at most one host atom on a wrong site, so it leaves out clusters of vacancies. This is diffusion through the perfect lattice, while in a real film grain boundaries are often much faster.", "definitions": "The migration barrier is the highest saddle of the lowest path found on which the guest can travel without end, over the defect's lowest form. The pair has to travel as a whole, so the vacancy must also get round the guest, or leave it and come back. A binding energy is positive where the two attract. The activation energies are the highest saddle over the lone guest on its site, with and without the cost of making the vacancy, and hold at low temperature while few guests are paired. But where a vacancy costs less than the binding energy, most guests on these sites are paired in equilibrium, so the one with equilibrium vacancies counts from the pair, and equals the migration barrier. Clusters aren't allowed for. A guest that prefers another sort of site has to pay that difference too. A removed host atom goes to a reservoir at either of two limits. Each is where the host meets that pure element (body-centred cubic Mo; black P) or, if that comes first, where the other element's vacancies cost nothing. Each method has its own limits, which are named as in r²SCAN. These are outer bounds, which ignore antisites, the host's other compounds and any that the guest would form. A relaxation volume is by how much the defect would swell the crystal at a fixed shape (which the bulk modulus also assumes), and directions are on the conventional cell's three axes.", "known_errors": "Against measurements, the main method's activation energies with equilibrium vacancies, taken at a pure element's chemical potential or midway between the two and not at these records' narrower limits, were 51% off on average (2.25 eV, and at worst 101% too high, for Mo in MoSi₂) for 10 cases in TiC, ZrC, NbC, NiAl, MoSi₂, TiSi₂, CoSi₂ and TiN, and 9 were too high. That misses our mark for the values. The other functionals erred alike. The cell's size and the search's limits explain a part. The rest, which wasn't tested, is probably that real samples are off stoichiometry, and diffuse by clusters of defects or along boundaries. So diffusion in a real film may be many decades faster. The barrier wasn't checked apart from the other terms. In tests, a final mesh 1.6 times as dense moved 9 barriers by 0.01 eV on average (0.4% of their size, and 0.03 eV at most), and 21 vacancies' formation energies by 0.03 eV on average (1.4% of their size, and 0.13 eV at most). Cells of twice the size moved 14 barriers by 0.09 eV on average (3.0% of their size, and 0.39 eV at most), and 12 vacancies' formation energies by 0.07 eV on average (2.3% of their size, and 0.29 eV at most). VASP in our DFT code's place moved 7 barriers by 0.01 eV on average (0.3% of their size, and 0.02 eV at most), and 4 vacancies' formation energies by 0.01 eV on average (0.3% of their size, and 0.02 eV at most). The search can miss a lower path or form. Of 53 routes that a test searched again, twice as hard and with other potentials, 4 ended with a saddle or a resting form over 0.1 eV lower, and 2 with one that much higher, by up to 23% of the barrier. Binding energies are less sure in proportion. The denser mesh moved 7 of them by 0.03 eV on average (9% of their size, and 0.06 eV at most), and the larger cells moved 10 by 0.04 eV (10%, and 0.14 eV at most).", "host": {"name": "MoP", "structure": "WC type", "space_group": "P-6m2 (187)", "r²SCAN lattice constants, Å": [3.236, 3.236, 3.181], "r²SCAN bulk modulus, GPa": 233, "supercell": "128 sites, at least 12.73 Å from their images", "formation energy, eV per atom": {"r²SCAN": -0.71, "PBEsol": -0.76, "RPBE": -0.63, "optB86b-vdW": -0.69}, "r²SCAN mean Bader charges, e": {"Mo": 0.81, "P": -0.81}, "r²SCAN chemical potentials, in eV from the pure elements'": {"Mo-rich": {"Mo": 0.0, "P": -1.41}, "P-rich": {"Mo": -1.41, "P": 0.0}}}, "values": {"migration barrier, eV": {"r²SCAN": 1.92, "PBEsol": 1.91, "RPBE": 1.79, "optB86b-vdW": 1.9}, "vacancy's formation energy, eV": {"against pure P": {"r²SCAN": 3.21, "PBEsol": 3.21, "RPBE": 2.8, "optB86b-vdW": 3.13}, "Mo-rich": {"r²SCAN": 1.79, "PBEsol": 1.69, "RPBE": 1.54, "optB86b-vdW": 1.76}, "P-rich": {"r²SCAN": 3.21, "PBEsol": 3.21, "RPBE": 2.8, "optB86b-vdW": 3.13}}, "activation energy with equilibrium vacancies, eV": {"Mo-rich": {"r²SCAN": 3.73, "PBEsol": 3.62, "RPBE": 3.35, "optB86b-vdW": 3.68}, "P-rich": {"r²SCAN": 5.14, "PBEsol": 5.15, "RPBE": 4.6, "optB86b-vdW": 5.05}}, "binding energy of the lowest pair, eV": {"r²SCAN": -0.02, "PBEsol": -0.03, "RPBE": -0.01, "optB86b-vdW": -0.02}, "activation energy at a fixed concentration of vacancies, eV": {"r²SCAN": 1.94, "PBEsol": 1.93, "RPBE": 1.8, "optB86b-vdW": 1.92}, "r²SCAN binding energy of a pair 5.6 Å apart, eV": -0.02, "the path's highest hop that moves the guest": {"in which": "the guest moves 1.66 Å", "its top over the lowest pair, eV": {"r²SCAN": 1.13, "PBEsol": 1.2, "RPBE": 1.11, "optB86b-vdW": 1.18}}, "directions": "That barrier is for travel within the (0 0 1) plane or any equivalent. A vacancy that goes further than 5.8 Å from the guest wasn't tried, and might open more directions at that barrier.", "migration barrier in all three dimensions (an upper bound), eV": {"r²SCAN": 4.19, "PBEsol": 4.47, "RPBE": 4.01, "optB86b-vdW": 4.25}, "agreement": "r²SCAN, PBEsol, RPBE and optB86b-vdW put the migration barrier from 1.79 to 1.92 eV, a spread of 7% of r²SCAN's value."}, "rates": {"about": "Each is log₁₀ of a rate in s⁻¹, as ν exp(−E/kT) with that functional's energy. ν is 9.9 THz, the frequency in a sine-shaped well of the limiting hop's r²SCAN height, length and mass. That leaves out the entropy and the number of equivalent hops, which can add two or more decades, and an error of 0.1 eV is 0.75 decades at 400 °C.", "one pair's passages over the highest saddle": {"100 °C": {"r²SCAN": -13.0, "PBEsol": -12.8, "RPBE": -11.2, "optB86b-vdW": -12.7}, "400 °C": {"r²SCAN": -1.4, "PBEsol": -1.3, "RPBE": -0.4, "optB86b-vdW": -1.2}, "800 °C": {"r²SCAN": 4.0, "PBEsol": 4.0, "RPBE": 4.6, "optB86b-vdW": 4.1}}}, "the lowest form, in r²SCAN": {"form": "The guest is on a site of P, 0.01 Å from its centre. Empty site: P (5.6 Å from the guest).", "guest's nearest atoms' distances, Å": {"Mo": [2.52, 2.52, 2.52, 2.52, 2.53, 2.53], "P": [3.11, 3.11, 3.2, 3.21, 3.23, 3.23, 3.24, 3.24]}, "guest's Bader charge, e": -0.35, "guest's Bader volume, Å³": 13.0, "guest's moment, μB": 0.0, "relaxation volume, Å³": -4.8, "atoms around the guest (x y z from it, Å)": "Mo -0.02 -1.92 -1.63; Mo -0.02 -1.92 1.63; Mo -1.67 0.95 1.63; Mo -1.67 0.95 -1.63; Mo 1.67 0.97 -1.63; Mo 1.67 0.97 1.63; P 0.00 0.00 3.11; P 0.00 0.00 -3.11; P 1.58 -2.78 0.00; P -1.62 2.77 0.00; P -1.62 -2.80 0.00; P -3.23 0.01 0.00; P 3.24 0.05 0.00; P 1.66 2.78 0.00"}, "the highest saddle, in r²SCAN": {"on a hop in which": "an atom of P moves 1.69 Å", "that atom's nearest atoms' distances, Å": {"Mo": [2.29, 2.29, 2.37, 2.38, 2.92, 2.93], "P": [2.48]}, "guest's nearest atoms' distances, Å": {"Mo": [2.51, 2.51, 2.53, 2.53, 2.56, 2.56], "P": [3.06, 3.09, 3.09, 3.18, 3.24]}, "guest's Bader charge, e": -0.37, "guest's Bader volume, Å³": 13.5, "guest's moment, μB": 0.0, "relaxation volume, Å³": -2.4, "atoms around the guest (x y z from it, Å)": "Mo 1.66 0.93 -1.64; Mo 1.66 0.93 1.64; Mo -1.73 0.90 -1.62; Mo -1.73 0.90 1.62; Mo -0.09 -1.98 1.62; Mo -0.09 -1.98 -1.62; P 3.06 -0.16 0.00; P -0.05 -0.05 3.09; P -0.05 -0.05 -3.09; P -1.64 2.72 0.00; P 1.49 -2.88 0.00; P -3.29 -0.06 0.00; P -1.70 -2.86 0.00"}, "path": {"about": "Energies here are r²SCAN's with the quicker settings, over form A, which is the lowest with the final ones. These hops can be repeated without end, and each round advances the guest by 2.8 Å along [1 2 0] on average.", "forms": {"A": {"energy, eV": 0.0, "form": "The guest is on a site of P, 0.01 Å from its centre. Empty site: P (5.6 Å from the guest)."}, "B": {"energy, eV": 1.63, "form": "The guest is on a site of P, 0.08 Å from its centre. Empty or shared sites: P (3.2 Å from the guest), P (5.5 Å from the guest). An atom of P (3.8 Å from the guest) lies off the sites, 2.3 Å from an atom of P."}, "C": {"energy, eV": 0.09, "form": "The guest is on a site of P, 0.08 Å from its centre. Empty site: P (3.2 Å from the guest)."}, "D": {"energy, eV": 0.47, "form": "The guest is on a site of P, 0.2 Å from its centre. Empty or shared sites: P (3.4 Å from the guest), P (3.4 Å from the guest). An atom of P lies off the sites, 2.21 Å from the guest."}, "E": {"energy, eV": 1.02, "form": "The guest lies off the sites, 1.73 Å from the nearest. Empty sites: P (1.7 Å from the guest), P (1.7 Å from the guest)."}}, "hops": [{"from": "A", "to": "B", "in which": "an atom of P moves 1.7 Å", "top, eV": 1.83}, {"from": "B", "to": "C", "in which": "an atom of P moves 1.69 Å", "top, eV": 1.88}, {"from": "C", "to": "D", "in which": "an atom of P moves 1.72 Å", "top, eV": 1.14}, {"from": "D", "to": "C", "in which": "an atom of P moves 1.72 Å", "top, eV": 1.14}, {"from": "C", "to": "E", "in which": "the guest moves 1.66 Å", "top, eV": 1.09}, {"from": "E", "to": "C", "in which": "the guest moves 1.66 Å", "top, eV": 1.09}, {"from": "C", "to": "B", "in which": "an atom of P moves 1.69 Å", "top, eV": 1.88}, {"from": "B", "to": "A", "in which": "an atom of P moves 1.7 Å", "top, eV": 1.83}]}, "run_times": ["r²SCAN relaxation of the perfect supercell, in our DFT code (128 atoms): 72 s on 16 vCPUs (AMD EPYC).", "r²SCAN single points at the full cutoff, on the fine mesh with a search for lower electronic states, and on the coarse mesh, in our DFT code, 2 runs (128 atoms): 1,116 to 1,225 s each on 16 vCPUs (Intel Xeon).", "single points in PBEsol, RPBE, optB86b-vdW, in our DFT code, 4 runs (127 to 128 atoms): 131 to 1,844 s each on 8 vCPUs (AMD EPYC).", "relaxations of a reference crystal or molecule in each functional, in our DFT code, 8 runs (1 to 8 atoms): 5 to 62 s each on 8 vCPUs (AMD EPYC).", "a search for forms and paths with the learned potential PET-OMat-S 1.0, which only proposes structures (127 atoms): 678 s on 8 vCPUs (AMD EPYC).", "a stretch of the search for the lowest path, which is many r²SCAN relaxations and elastic bands, in our DFT code, 2 runs (127 atoms): 634 to 2,814 s each on 16 vCPUs (AMD EPYC).", "r²SCAN single points at the full cutoff, on the fine mesh with a search for lower electronic states, and on the coarse mesh, in our DFT code, 8 runs (127 atoms): 394 to 1,836 s each on 32 vCPUs (AMD EPYC, Intel Xeon).", "single points in HSE06, in our DFT code (127 atoms): 61 s on one H200.", "a search for single sites' forms with the learned potential PET-OMat-S 1.0, which only proposes structures, 2 runs (127 to 128 atoms): 88 to 295 s each on 4 vCPUs (AMD EPYC).", "r²SCAN relaxations of one site, in our DFT code, 2 runs (127 to 128 atoms): 129 to 143 s each on 8 vCPUs (AMD EPYC)."]}